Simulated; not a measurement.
{"formula": "TlAgB2Cl8", "space_group": "R-3", "property": "effective masses", "method": {"name": "r²SCAN+rVV10 without spin–orbit coupling or phonons, as the bare bands' conductivity masses, averaged over each edge's carriers at 300 K", "program": "The DFT code and BoltzTraP2 26.3.1"}, "notes": ["A carrier's mass is the harmonic mean over directions.", "The distance to the next band is the least at one k-point, among the states within 0.1 eV of the edge.", "Spin–orbit coupling on its heavy atoms can change the masses markedly.", "Coordinates of k are in the reciprocal axes of the conventional cell.", "The remaining notes are on the crystal's structure and ground state.", "r²SCAN+rVV10 puts Cu's and Ag's filled d levels too high, so such a compound's gap is typically 1 to 2 eV too narrow, and can close.", "With spin–orbit coupling a gap in r²SCAN+rVV10 is usually too narrow, so it needn't be nearer the real one than the gap without."], "caution": "Some of these results are doubtful; see the notes after them.", "values": {"electron_mass_mₑ": 1.1, "electron_masses_by_direction_mₑ": {"in the ab plane": 1.1, "along c": 1.3}, "electron_density_of_states_mass_mₑ": 1.1, "effective_density_of_conduction_states_at_300_K_per_cm3": 2.8e+19, "conduction_bottom_at": "zone-boundary point k = (0, 0, 1.5)", "distance_to_the_next_conduction_band_eV": 0.7, "hole_mass_mₑ": 4.7, "hole_masses_by_direction_mₑ": {"in the ab plane": 3.4, "along c": 19}, "hole_density_of_states_mass_mₑ": 9.3, "effective_density_of_valence_states_at_300_K_per_cm3": 7.1e+20, "valence_top_at": "zone-boundary point k = (0, 0.5, 1)", "distance_to_the_next_valence_band_eV": 0.04}, "structure": {"cell": {"a": 5.979, "c": 26.042}, "sites": [["Tl", "3a", 0, 0, 0], ["Ag", "3b", 0, 0, 0.5], ["B", "6c", 0, 0, 0.2527], ["Cl", "6c", 0, 0, 0.3237], ["Cl", "18f", 0.0233, 0.3056, 0.7708]], "relaxed_in": "r²SCAN+rVV10", "starting_structure": "a calculated one from the Alexandria database"}, "ground_state": {"method": "r²SCAN+rVV10", "program": "dft", "energy_above_hull_meV_per_atom": 4, "magnetic_order": "none"}, "notes_on_the_results": {"on_the_method": {"known_error": "We have no test on bands as narrow as its holes', whose masses depend strongly on the functional, and whose real carriers often hop as small polarons."}}, "run_times": {"this_property": ["r²SCAN+rVV10 single point with band energies, 2 runs (12 atoms, 32 k-points): 12 s (bands at 35 k-points) and 16 s (bands at 28 k-points) on 4 vCPUs (Intel Xeon).", "r²SCAN+rVV10 single point with band energies, 4 runs (12 atoms, 32 k-points): from 7 s (bands at 270 k-points) to 13 s (bands at 320 k-points) on 16 vCPUs, summing to 40 s.", "BoltzTraP2, band interpolation and Boltzmann transport (12 atoms, 3 bands, 554 irreducible k-points): 15 s on 4 vCPUs (Intel Xeon).", "Together these used 14 vCPU-minutes."]}}